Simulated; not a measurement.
{"formula": "Nb2Mn3Ni", "space_group": "P6_3/mmc", "property": "surface energy and work function", "of": {"face": "(0 0 0 1)", "terminations": ["Ni, with Nb at 0.52 Å beneath it as cut", "Nb, with 3 Mn at 1.46 Å beneath it as cut"]}, "method": {"name": "r²SCAN on a slab", "program": "dft", "known_error": "In our r²SCAN tests on four faces of Fe and Ni, work functions were 0.25 to 1.0 eV too low, and Fe's mean surface energy matched measurement; other magnets' are untested."}, "notes": ["The slab was started in the crystal's magnetic order, and no other was tried at the face.", "The surface stress is rough: in our test on one face of a metal, it went from 0.8 to 1.9 N/m with the mesh and the thickness.", "The moments are sizes, for each element's outermost atoms, however deep those lie. Each is within a sphere whose radius is about 0.4 of its atom's shortest bond, so a change in that bond at the face changes the value by that alone.", "The cut breaks 27.9 Nb–Mn (2.86 to 2.90 Å), 13.9 Mn–Ni (2.46 to 2.48 Å), 13.9 Nb–Nb (2.88 to 3.15 Å) and 13.9 Nb–Ni (2.91 to 2.97 Å) bonds per nm², for the two new faces together.", "The slab's two sides differ, so its energy and stress are their means, and any pair of numbers is in the order of the terminations.", "The slab is bare and stoichiometric. A learned potential (PET-OMat) chose its cut and starting positions, from which r²SCAN relaxed it, with its middle held. A reconstruction may have been missed, and no other thickness was tried.", "The remaining notes are on the crystal's structure and ground state.", "r²SCAN can give a metal moments that are too large, or that the real one lacks, and can choose the wrong order."], "caution": "The crystal's structure or ground state is in some doubt; see the notes after the results.", "values": {"mean_surface_energy_J_per_m2": 2.76, "work_function_eV": [3.65, 3.32], "mean_tensile_surface_stress_averaged_over_directions_N_per_m": -0.7, "outer_atoms_move_out_from_slab_middle_A": [{"Ni": -0.15}, {"Nb": -0.31}], "moment_within_spheres_of_topmost_atoms_μB": [{"Ni": 0.87, "Mn": 3.05}, {"Ni": 0.74, "Mn": 3.11}], "their_moment_within_spheres_in_the_crystal_μB": [{"Ni": 0.72, "Mn": 2.98}, {"Ni": 0.72, "Mn": 2.98}]}, "structure": {"cell": {"a": 4.987, "c": 7.927}, "sites": [["Nb", "4f", "1/3", "2/3", 0.0658], ["Mn", "6h", 0.8293, 0.6586, 0.25], ["Ni", "2a", 0, 0, 0]], "relaxed_in": "r²SCAN", "starting_structure": "a calculated one from the Alexandria database", "slab": {"atoms": 48, "thickness_A": 15.9, "surface_cell": {"a": 5.05, "b": 8.53, "gamma": 90.0}}}, "ground_state": {"method": "r²SCAN", "program": "dft", "energy_above_hull_meV_per_atom": 31, "magnetic_order": "antiferromagnetic"}, "notes_on_the_results": {"notes": ["Another cut of this face gives 2.76 J/m².", "The remaining notes are on the crystal's structure and ground state.", "In its magnetic order, a distortion strains the crystal by up to 1.3% and shifts atoms by up to 0.08 Å, which is averaged out in the structure that is given."]}, "run_times": {"this_property": ["The learned potential PET-OMat, first guess at the structure, which DFT may not use (24 atoms): 11 s on 4 vCPUs (AMD EPYC).", "The learned potential PET-OMat, screening and relaxations of candidate slabs, 3 runs (at most 96 atoms): from 60 s (1 face) to 3.0 min (7 faces) on 16 vCPUs (AMD EPYC), summing to 5.0 min.", "r²SCAN relaxation in a fixed cell, 5 runs (spin-polarised, cell with vacuum): from 2.2 min (48 atoms, 40 k-points, 6 steps) to 24 min (72 atoms, 16 k-points, 7 steps) on 16 vCPUs, summing to 51 min.", "r²SCAN single point, 2 runs (spin-polarised): 2.2 min (24 atoms, 616 k-points) and 12 min (48 atoms, 77 k-points, cell with vacuum) on 4 vCPUs.", "r²SCAN single point, 3 runs (spin-polarised): from 3.2 min (24 atoms, 648 k-points) to 22 min (72 atoms, 36 k-points, cell with vacuum) on 16 vCPUs (Intel Xeon), summing to 31 min.", "r²SCAN single point, 3 runs (spin-polarised): from 5 s (24 atoms, 693 k-points) to 17 s (72 atoms, 36 k-points, cell with vacuum) on one H100 GPU, summing to 32 s.", "Together these used 24 vCPU-hours and 32 s of an H100.", "These runs were for 5 cuts of its faces together."]}}